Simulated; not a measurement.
{"formula": "CeCmZr2O7", "space_group": "Imma", "property": "refractive index and optical absorption", "method": {"name": "r²SCAN+U by independent particles, moved to HSE06's gap, without excitons, local fields, phonons or spin–orbit coupling", "program": "dft", "known_error": "We have no test on magnets, and in our tests on 54 other crystals with direct gaps over 1.2 eV, it missed the refractive index measured below the gap by 3% on average."}, "notes": ["Spin–orbit coupling, which is left out, splits a partly filled f shell, and may change the gap and this spectrum markedly.", "The onsets share the error of HSE06's gap. We have no test on such magnets, and in our tests on four magnetic dioxides of actinides HSE06 missed the measured gap by 0.3 eV on average.", "The remaining notes are on the crystal's structure and ground state.", "Nearly all the compounds of Cm from which the hull is built are copies of like elements' compounds, so a missing competing phase is likelier than usual.", "In our tests on UO₂, CeO₂ and CeF₃, the gap in r²SCAN+U was about 1 to 3 eV too narrow (against the measured gaps in Chen and Kaltsoyannis, J. Phys. Chem. C 126, 11426, 2022; Lukens et al., Chemical Science, 2023; and Itoh et al., Journal of Luminescence, 2009).", "r²SCAN+U can choose the wrong magnetic order, or give one to a crystal that really has none."], "caution": "Some of these results are doubtful; see the notes after them.", "values": {"refractive_index_at_long_wavelengths": 2.04, "electronic_permittivity": 4.18, "refractive_index_at_589_nm": 2.08, "refractive_index_at_589_nm_by_polarisation": {"along a": 2.09, "along b": 2.08, "along c": 2.08}, "birefringence_at_long_wavelengths": 0.005, "birefringence_at_589_nm": 0.008, "abbe_number": 37, "onset_of_direct_absorption_at_1_per_μm_eV": 3.36, "onset_above_band_gap_eV": 0.42, "onset_of_direct_absorption_at_10_per_μm_eV": 6.15, "direct_absorption_at_589_nm_per_μm": 0, "efficiency_of_an_ideal_solar_cell_0.5_μm_thick_by_direct_absorption_percent": 1.8}, "structure": {"cell": {"a": 7.593, "b": 7.564, "c": 10.711}, "sites": [["Ce", "4a", 0, 0, 0], ["Cm", "4c", 0.25, 0.25, 0.25], ["Zr", "4b", 0, 0, 0.5], ["Zr", "4d", 0.25, 0.25, 0.75], ["O", "4e", 0, 0.25, 0.1271], ["O", "4e", 0, 0.25, 0.4155], ["O", "4e", 0, 0.25, 0.8339], ["O", "16j", 0.2079, 0.0402, 0.6257]], "relaxed_in": "r²SCAN+U (U = 1 eV on Ce)", "starting_structure": "a guess, made by putting other elements into another crystal's structure, with its cell estimated from like compounds, by learned potentials and a fit to DFT's volumes"}, "ground_state": {"method": "r²SCAN+U", "program": "dft", "energy_above_hull_meV_per_atom": 0, "magnetic_order": "antiferromagnetic", "kind_of_order_is_decided_in_this_method": false}, "notes_on_the_results": {"notes": ["Every transition is moved up by 1.50 eV, which makes the least direct gap 2.93 eV, as in HSE06. That is also its band gap.", "The transition across r²SCAN+U's least direct gap, at Γ, is weak: its Kane energy 2|p|²/m is 0.02 eV, as a mean over polarisations (0.05 along a, 0.00 along b and 0.00 along c). No transition at that point up to 3.0 eV higher has a mean Kane energy of 1 eV.", "Direct absorption that is under 1 per μm, but can still matter in a thick piece, begins at the least direct gap of 2.93 eV.", "Some polarisation reaches 1 per μm at 3.28 eV, and each has done so by 3.87 eV. But they don't all reach it at once until 4.06 eV. By axis, it is first reached at 3.28 eV along a, 3.51 eV along b and 3.86 eV along c.", "Up to 10 eV, the mean ε₂, smoothed by 0.1 eV, has a peak of 5.9 at 7.5 eV.", "Sunlight (AM1.5G) offers 2.2 mA/cm² above the band gap of 2.93 eV, of which a film 500 nm thick on a mirror, with no reflection at its front, absorbs 0.8. With only the radiative loss of a perfect absorber with that gap, a film's efficiency would be 1.8%. That is as uncertain as the absorption near the edge.", "The shift exceeds the gap that it corrects, so the strength of the absorption near the edge is uncertain. Where that absorption is strong, the index is uncertain too, even at long wavelengths. In a magnet one shift for all transitions is crude, and those within an ion's own shell, which colour many such crystals, are missing. With Cm, spin–orbit coupling could lower the edge by anything from almost nothing to about 1.2 eV, and no value from this spectrum is corrected for that. If p, d or f levels of Cm form a band edge, spin–orbit coupling mixes them, which can brighten a weak or forbidden transition, though not one that parity forbids, and can shrink the spread between polarisations. r²SCAN+U misplaces the f levels of Ce and Cm, so the transitions from or to them are unreliable.", "The order of its spins splits polarisations that the given structure makes alike, so the spread of the onsets is unsure, and the birefringence may owe something to that order.", "The remaining notes are on the crystal's structure and ground state.", "The magnetic order is undecided, since the lowest states are too close to rank with confidence."]}, "run_times": {"this_property": ["HSE06 single point with band energies, with its SCF unconverged (22 atoms, 3×3×3 k-mesh, bands at 5 k-points, spin-polarised): 5.1 min on 16 vCPUs (Intel Xeon).", "HSE06 single point with band energies (22 atoms, 3×3×3 k-mesh, bands at 5 k-points, spin-polarised): 86 min on 16 vCPUs (Intel Xeon).", "r²SCAN+U single point with independent-particle optics, with its SCF unconverged, 4 runs (22 atoms, 5×5×5 k-mesh, spin-polarised): from 10 min to 17 min (both of those: 134 empty bands) on 16 vCPUs (Intel Xeon), summing to 59 min.", "r²SCAN+U single point with independent-particle optics, 2 runs (22 atoms, 5×5×5 k-mesh, spin-polarised): 6.9 min (1 k-point for the optics, 97 empty bands) and 25 min (134 empty bands, k·p interpolation between the k-points) on 32 vCPUs (Intel Xeon).", "Together these used 57 vCPU-hours."]}}